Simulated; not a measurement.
{"formula": "FrAmS2", "space_group": "R-3m", "property": "orbital make-up of the electronic states", "method": {"name": "r²SCAN+rVV10, with Löwdin's projections of the states", "program": "our DFT code", "known_error": "In our tests on 61 crystals, our DFT code and VASP agreed within 0.05 eV on a centre and 1 point on a share nine times in ten, but another choice of orbitals often changes a share by 10 to 60% of itself, and typically moves a centre by 0.1 eV, or by 0.3 for an early metal's d and 0.7 for a metal's p."}, "notes": ["Our DFT code projects the states on free atoms' orbitals, made orthogonal by Löwdin's method, and our own script averages over energy, so counts and shares are approximate.", "A shell's centre is the mean energy of the middle 80% of its filled states, over all its element's atoms, and its marks are the means around their 10% and 90% points. Its count includes its share of the bonds, so a formally empty shell has one too.", "Energies are from the Fermi level, and states are counted down to −12 eV, or −17 for Am 6d and S 3p. A shell may have gaps between its marks, so its centre is a mean and needn't be a level. Weight in a distant band can pull a mark far out, and the centre too.", "In reality the 5f states of Am are much changed by spin–orbit coupling and by correlation, which are left out, so their figures are only a rough guide.", "Densities of states are of both spins, and are converged to about 5%, except beside narrow peaks and in dips. Those at the Fermi level are averaged over about 0.1 eV, so beside a steep edge they take in its tail.", "The empty d shell of Fr isn't projected on, though those of Ca, Sr and Ba are. So the other atoms' figures take in part of that weight, and can read up to about a fifth higher than they would beside one of those three.", "The rest of the states lies in shells that aren't named, such as most elements' outer s, or in no orbital, as between the atoms. Most metals' empty p shells aren't projected on, so their neighbours' counts and shares take in part of that weight.", "The d shell of Am is wide enough to take in part of the neighbours' states, so its weight in the filled states and at the Fermi level can be too high.", "The remaining notes are on the crystal's structure and ground state.", "Nearly all the compounds of Am and Fr from which the hull is built are copies of like elements' compounds, so a missing competing phase is likelier than usual.", "A partly filled 5f shell has several states in r²SCAN, and a calculation can end in one that is up to 0.1 eV per atom above the lowest, with another gap and another ranking of the magnetic orders. In our tests, r²SCAN's volumes for metals with moments on americium ran from 4 to 15% too large. In our tests against measurement, r²SCAN bound trivalent americium too weakly, by about 0.8 eV for each Am atom, and tetravalent by 0.4. So it can make americium divalent where it really isn't.", "The ground state's moments on americium are the spins alone, without the orbital moments that spin–orbit coupling brings. In trivalent americium, the usual kind, the orbital moment cancels the spin, so americium may really have no moment.", "DFT can miss strong correlation in the 5f bands of americium, so the real states at the Fermi level may be quite different.", "r²SCAN+rVV10 can give a metal moments that are too large, or that the real one lacks, and can choose the wrong order."], "caution": "The crystal's structure or ground state is in some doubt; see the notes after the results.", "values": {"filled_shells": {"Am 6d": {"electrons_per_atom": 1.9, "centre_eV": null, "lower_mark_eV": null, "upper_mark_eV": -1.9}, "Am 5f": {"electrons_per_atom": 6.4, "centre_eV": -0.96, "lower_mark_eV": -2.0, "upper_mark_eV": -0.5}, "S 3p": {"electrons_per_atom": 4.7, "centre_eV": -2.51, "lower_mark_eV": -3.6, "upper_mark_eV": -1.6}}, "states_at_the_fermi_level_per_eV_per_atom": 0.58, "mean_states_per_eV_per_atom_in_ranges_from_the_fermi_level": {"−1.5 to 0 eV": 1.0, "−0.3 to 0 eV": 0.35, "0 to 0.3 eV": 0.57, "0 to 1.5 eV": 0.17}, "shares_at_the_fermi_level_percent": {"Am 5f": 74, "S 3p": 21, "Am 6d": 2, "the rest": 4}, "states_at_the_fermi_level_per_eV_per_atom_of_its_element": {"Am 6d": 0.038, "Am 5f": 1.72, "S 3p": 0.24}}, "structure": {"cell": {"a": 4.199, "c": 24.249}, "sites": [["Fr", "3a", 0, 0, 0], ["Am", "3b", 0, 0, 0.5], ["S", "6c", 0, 0, 0.2258]], "relaxed_in": "r²SCAN+rVV10", "starting_structure": "a guess, made by putting other elements into another crystal's structure, with its cell estimated from like compounds, by learned potentials and a fit to DFT's volumes"}, "ground_state": {"method": "r²SCAN+rVV10", "program": "our DFT code", "energy_above_hull_meV_per_atom": 0, "magnetic_order": "ferromagnetic", "kind_of_order_is_decided_in_this_method": false}, "notes_on_the_results": {"notes": ["Part of Am 6d lies far down, among the s bands, which pull its lower mark down to −12.3 eV, and can pull its centre too, which comes out at −4.71 eV, so neither is given as a value.", "Within 1.5 eV of the Fermi level the density of states, per eV and atom and averaged over about 0.1 eV, is highest (2.37) at −0.80 eV. It stays above half of that from −1.03 to −0.53 eV. Unaveraged, it is under 0.002, as in a gap or a very light band, from about +0.77 to +1.27 eV.", "The remaining notes are on the crystal's structure and ground state.", "The magnetic order is undecided, since the lowest states are too close to rank with confidence."]}, "run_times": {"this_property": ["Our DFT code, r²SCAN+rVV10 single point with density of states (4 atoms, 10×10×10 k-mesh, 18×18×18 k-mesh for the density of states, spin-polarised): 76 s on 16 vCPUs (Intel Xeon)."]}}